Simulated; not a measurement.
{"formula": "ThV2O6", "space_group": "C2/m", "property": "magnetic ordering temperature, exchange couplings and magnons", "method": {"name": "r²SCAN+U (U = 1 eV on V) fit to collinear orders' energies, with a classical Monte Carlo", "program": "The DFT code and UppASD 6.0.2", "known_error": "On oxides and fluorides with a U it was mostly too low, and came within a quarter of the measured ordering temperature for 7 of 9 in our first test but only 1 of 11 in a second, where it gave 0.1 to 2 times the measured one, and it was far too high for a ferromagnetic iodide."}, "notes": ["These values belong to the calculated collinear order, which may well not be the real one, and another order would have others.", "The couplings are from the energies of collinear orders, with the relaxed crystal held. 20 runs were made, in cells of up to 18 atoms. The k-meshes have 45 to 90 points.", "The Curie–Weiss temperature is much rougher than an ordering temperature, and can have the wrong sign where couplings compete.", "A coupling's neighbours are the number of such pairs that an atom of its first site has, on average.", "With the same couplings, quantum spins S would have mean-field and Curie–Weiss temperatures (S + 1)/S times as large as these classical ones.", "With a U the couplings and magnons may still be too strong. Classical spins order too low, which can hide that in the temperature.", "The values leave out spin–orbit coupling.", "The remaining notes are on the crystal's structure and ground state.", "r²SCAN+U can choose the wrong magnetic order, or give one to a crystal that really has none.", "A U can give moments to a compound with one d electron that really has none, as it does the metal SrVO₃, and VO₂, whose ions really pair.", "With a U, an order of the d orbitals can distort a crystal far more than it really does."], "caution": "The crystal's structure or ground state is in some doubt; see the notes after the results.", "structure": {"cell": {"a": 4.934, "b": 8.974, "c": 4.987, "beta": 91.82}, "sites": [["Th", "2a", 0, 0, 0], ["V", "4h", 0, 0.339, 0.5], ["O", "4i", 0.3687, 0, 0.7174], ["O", "8j", 0.1887, 0.1818, 0.2865]], "relaxed_in": "r²SCAN+U (U = 1 eV on V)", "starting_structure": "a guess, made by putting other elements into another crystal's structure, and relaxing or resizing it with learned potentials"}, "values": {"curie_temperature_K": 38, "mean_field_temperature_K": 78, "curie_weiss_temperature_K": 78, "model_keeps_the_order": true, "magnon_bandwidth_meV": 76, "spin_wave_stiffness_meV_Å2": 45, "exchange_stiffness_pJ_per_m": 0.33, "mean_spins_with_what_they_induce_μB": {"V": 1.0}, "chief_couplings": [{"pair": "V–V", "distance_Å": 2.89, "neighbours": 1, "J_meV": 2.3}, {"pair": "V–V", "distance_Å": 2.94, "neighbours": 2, "J_meV": 8.1}, {"pair": "V–V", "distance_Å": 4.93, "neighbours": 2, "J_meV": 0.03}, {"pair": "V–V", "distance_Å": 4.99, "neighbours": 2, "J_meV": 0.08}, {"pair": "V–V", "distance_Å": 5.12, "neighbours": 4, "J_meV": 0.21}, {"pair": "V–V", "distance_Å": 5.72, "neighbours": 4, "J_meV": 0.07}, {"pair": "V–V", "distance_Å": 5.76, "neighbours": 2, "J_meV": 0.04}, {"pair": "V–V", "distance_Å": 7.09, "neighbours": 4, "J_meV": 0.04}, {"pair": "V–V", "distance_Å": 7.48, "neighbours": 2, "J_meV": -0.01}]}, "ground_state": {"method": "r²SCAN+U", "program": "dft", "energy_above_hull_meV_per_atom": 26, "magnetic_order": "ferromagnetic", "kind_of_order_is_decided_in_this_method": false}, "notes_on_the_results": {"notes": ["They are fitted to E = −Σ J e·e over pairs of unit vectors, so a positive J favours parallel spins. There are 11 couplings, out to 7.5 Å, which take in those of longer bonds. Of the couplings, 1 is too small to tell from none, and taken as none. The fit has no separate term for 4 bonds within that reach, the shortest at 5.86 Å, so their couplings are either missing or taken in by others. The fit misses the energies by 0.01 meV per spin, where those energies span 19 meV per spin.", "All of one atom's couplings add up to: V +20.2 meV.", "In the model this order is stable against every small turn, so no spiral, canting or other order lies lower.", "The magnons are from linear spin-wave theory without anisotropy. Their stiffness is the geometric mean of three principal values that run from 13 to 110 meV Å².", "The remaining notes are on the crystal's structure and ground state.", "The crystal's relaxation began in space group P-31m with 9 atoms in the primitive cell, and didn't keep that symmetry.", "Learned potentials relaxed some other structures of this formula and put them higher, and DFT didn't calculate them, so one may still be lower.", "The magnetic order is undecided, since the lowest states are too close to rank with confidence."]}, "run_times": {"this_property": ["r²SCAN+U single point, 13 runs (spin-polarised): from 20 s (9 atoms, 90 k-points) to 56 s (18 atoms, 48 k-points) on 4 vCPUs (Intel Xeon), summing to 8.1 min.", "r²SCAN+U single point, 7 runs (18 atoms, spin-polarised): from 11 s (48 k-points) to 29 s (50 k-points) on 16 vCPUs (Intel Xeon), summing to 1.8 min.", "UppASD, classical Heisenberg Monte Carlo temperature scan with the model's ground state and spin waves (2 spins and 23 couplings per cell, supercells of some thousands of spins): 53 s on 16 vCPUs (AMD EPYC).", "Together these used 74 vCPU-minutes."]}}